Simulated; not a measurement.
{"formula": "RbAg2FeV2O8", "space_group": "P-3", "property": "magnetic ordering temperature, exchange couplings and magnons", "method": {"name": "r²SCAN+U (U = 2.5 eV on Fe and 1 eV on V) fit to collinear orders' energies, with a classical Monte Carlo", "program": "The DFT code and UppASD 6.0.2", "known_error": "On oxides and fluorides with a U it was mostly too low, and came within a quarter of the measured ordering temperature for 7 of 9 in our first test but only 1 of 11 in a second, where it gave 0.1 to 2 times the measured one, and it was far too high for a ferromagnetic iodide."}, "notes": ["These values belong to the calculated collinear order, which may well not be the real one, and another order would have others.", "The couplings are from the energies of collinear orders, with the relaxed crystal held. 6 runs were made, in cells of up to 28 atoms. The k-meshes have 24 to 36 points.", "They are fitted to E = −Σ J e·e over pairs of unit vectors, so a positive J favours parallel spins. There are 3 couplings, out to 9.2 Å, which take in those of longer bonds. They have as many terms as there are energies, so nothing tests the fit.", "The model leaves out anisotropy, which can hold a collinear order against a small gain.", "The Curie–Weiss temperature is much rougher than an ordering temperature, and can have the wrong sign where couplings compete.", "A coupling's neighbours are the number of such pairs that an atom of its first site has, on average.", "With the same couplings, quantum spins S would have mean-field and Curie–Weiss temperatures (S + 1)/S times as large as these classical ones.", "With a U the couplings and magnons may still be too strong. Classical spins order too low, which can hide that in the temperature.", "The remaining notes are on the crystal's structure and ground state.", "In our tests on oxides, the gap in r²SCAN with a U missed measured ones by 0.5 eV on average, and was about as often too wide as too narrow.", "r²SCAN+U can choose the wrong magnetic order, or give one to a crystal that really has none."], "caution": "Some of these results are doubtful; see the notes after them.", "values": {"neel_temperature_K": null, "mean_field_temperature_K": null, "curie_weiss_temperature_K": -8.1, "model_keeps_the_order": false, "magnon_bandwidth_meV": null, "mean_spins_with_what_they_induce_μB": {"Fe": 5.0}, "chief_couplings": [{"pair": "Fe–Fe", "distance_Å": 5.46, "neighbours": 6, "spins": "67% opposed", "J_meV": -0.31}, {"pair": "Fe–Fe", "distance_Å": 7.43, "neighbours": 2, "spins": "opposed", "J_meV": -0.05}, {"pair": "Fe–Fe", "distance_Å": 9.22, "neighbours": 6, "spins": "33% opposed", "J_meV": -0.02}]}, "measured": ["The measured magnetic order is antiferromagnetic, helical, k = (1/3, 1/3, about 0.39), by neutron diffraction, at low temperature (Amuneke et al., Chemistry of Materials, 2014).", "The measured Néel temperature is about 3 K, by measurements of thermodynamic properties (Amuneke et al., Chemistry of Materials, 2014).", "The measured Weiss temperature is about −20 K, from the magnetic susceptibility, on a powder (Amuneke et al., Chemistry of Materials, 2014).", "A real order can be non-collinear, or repeat over a longer distance than any of the few arrangements that are calculated.", "A measured Weiss temperature is the intercept of a fit, and depends on the range that is fitted and on the crystal field as well as on the exchange.", "Measured: Curie-Weiss temperature -20 K (roughly, from the magnetic susceptibility, on a powder)."], "structure": {"cell": {"a": 5.465, "c": 7.428}, "sites": [["Rb", "1a", 0, 0, 0], ["Ag", "2d", "1/3", "2/3", 0.2673], ["Fe", "1b", 0, 0, 0.5], ["V", "2d", "1/3", "2/3", 0.7304], ["O", "2d", "1/3", "2/3", 0.9534], ["O", "6g", 0.0787, 0.332, 0.6572]], "relaxed_in": "r²SCAN+U (U = 2.5 eV on Fe and 1 eV on V)", "starting_structure": "a calculated one from the Materials Project"}, "ground_state": {"method": "r²SCAN+U", "program": "dft", "energy_above_hull_meV_per_atom": 0, "magnetic_order": "antiferromagnetic"}, "notes_on_the_results": {"notes": ["All of one atom's couplings add up to: Fe +0.67 meV. In such a sum each counts as positive where it favours this order. In the model, parallel spins lie 1.4 meV per spin above this order, with the structure held.", "Cooled in UppASD, the model ends in a spiral or canted state, 0.20 meV per spin below this order. That gain is 36.9% of the cooled state's energy. In that state the Fe–Fe pairs at 5.46 Å that are parallel in this order have a mean cosine of −0.50, and the Fe–Fe pairs at 5.46 Å that are opposed in this order have a mean cosine of −0.50.", "In a classical Monte Carlo (UppASD) the cooled state orders at 2.1 K, against 4.1 K in mean field. Since that state isn't the collinear order that was calculated, neither of its temperatures is given as a value."]}, "run_times": {"this_property": ["r²SCAN+U single point, 6 runs (28 atoms, spin-polarised): from 9 s (36 k-points) to 17 s (24 k-points) on 16 vCPUs, summing to 79 s.", "UppASD, classical Heisenberg Monte Carlo temperature scan with the model's ground state (2 spins and 14 couplings per cell, supercells of some thousands of spins): 45 s on 16 vCPUs (AMD EPYC).", "Together these used 33 vCPU-minutes."]}}